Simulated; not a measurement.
{"formula": "NdAuIn", "space_group": "P-62m", "property": "orbital make-up of the electronic states", "method": {"name": "r²SCAN, with Löwdin's projections of the states", "program": "our DFT code", "known_error": "In our tests on 61 crystals, our DFT code and VASP agreed within 0.05 eV on a centre and 1 point on a share nine times in ten, but another choice of orbitals often changes a share by 10 to 60% of itself, and typically moves a centre by 0.1 eV, or by 0.3 for an early metal's d and 0.7 for a metal's p."}, "notes": ["Our DFT code projects the states on free atoms' orbitals, made orthogonal by Löwdin's method, and our own script averages over energy, so counts and shares are approximate.", "A shell's centre is the mean energy of the middle 80% of its filled states, over all its element's atoms, and its marks are the means around their 10% and 90% points. Its count includes its share of the bonds, so a formally empty shell has one too.", "Energies are from the Fermi level, and states are counted down to −12 eV, or −17 for Nd 5d, In 5s and In 5p. A shell may have gaps between its marks, so its centre is a mean and needn't be a level. Weight in a distant band can pull a mark far out, and the centre too.", "Densities of states are of both spins, and are converged to about 5%, except beside narrow peaks and in dips. Those at the Fermi level are averaged over about 0.1 eV, so beside a steep edge they take in its tail.", "The rest of the states lies in shells that aren't named, such as most elements' outer s, or in no orbital, as between the atoms. Most metals' empty p shells aren't projected on, so their neighbours' counts and shares take in part of that weight.", "The d shell of Nd is wide enough to take in part of the neighbours' states, so its weight in the filled states and at the Fermi level can be too high.", "These states are calculated without spin–orbit coupling, which would split Au 5d and In 5p.", "The remaining notes are on the crystal's structure and ground state.", "Nd is calculated as trivalent, with its 4f electrons held in the core, so their moment and levels are left out. Its PAW file is pslibrary's, regenerated with an added f projector that was set by agreement with VASP.", "The ground state's values with spin–orbit coupling are our DFT code's without it, plus the changes that VASP finds in r²SCAN, since our DFT code can't add it with our PAW files that hold 4f electrons in the core."], "caution": "The crystal's structure or ground state is in some doubt; see the notes after the results.", "structure": {"cell": {"a": 7.803, "c": 4.15}, "sites": [["Nd", "3f", 0.4094, 0, 0], ["Au", "1a", 0, 0, 0], ["Au", "2d", "1/3", "2/3", 0.5], ["In", "3g", 0.7478, 0, 0.5]], "relaxed_in": "r²SCAN", "starting_structure": "a measured one from the Crystallography Open Database"}, "values": {"filled_shells": {"Nd 5d": {"electrons_per_atom": 2.2, "centre_eV": -2.41, "lower_mark_eV": -5.9, "upper_mark_eV": -0.3}, "Au 5d": {"electrons_per_atom": 9.5, "centre_eV": -5.12, "lower_mark_eV": -5.7, "upper_mark_eV": -4.4}, "In 5s": {"electrons_per_atom": 1.2, "centre_eV": -5.78, "lower_mark_eV": -8.1, "upper_mark_eV": -2.3}, "In 5p": {"electrons_per_atom": 2.3, "centre_eV": -2.53, "lower_mark_eV": -6.0, "upper_mark_eV": -0.4}}, "states_at_the_fermi_level_per_eV_per_atom": 0.44, "mean_states_per_eV_per_atom_in_ranges_from_the_fermi_level": {"−1.5 to 0 eV": 0.57, "−0.3 to 0 eV": 0.47, "0 to 0.3 eV": 0.4, "0 to 1.5 eV": 0.56}, "shares_at_the_fermi_level_percent": {"Nd 5d": 51, "In 5p": 29, "Au 5d": 5, "In 5s": 2, "the rest": 14}, "states_at_the_fermi_level_per_eV_per_atom_of_its_element": {"Nd 5d": 0.67, "Au 5d": 0.061, "In 5s": 0.021, "In 5p": 0.39}}, "ground_state": {"method": "r²SCAN", "program": "our DFT code", "energy_above_hull_meV_per_atom": 0, "magnetic_order_without_4f_moments": "none"}, "notes_on_the_results": {"notes": ["Within 1.5 eV of the Fermi level the density of states, per eV and atom and averaged over about 0.1 eV, is highest (0.82) at +1.25 eV. Within 1.5 eV of the Fermi level it is lowest (0.33) at +0.35 eV.", "The remaining notes are on the crystal's structure and ground state.", "Learned potentials relaxed some other structures of this formula and put them higher, and DFT didn't calculate them, so one may still be lower."]}, "run_times": {"this_property": ["Our DFT code, r²SCAN single point with density of states (9 atoms, 324 k-points, 1,600-point k-mesh for the density of states): 37 s on 16 vCPUs (AMD EPYC)."]}}